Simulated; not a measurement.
{"formula": "K3CeNp2Te6", "space_group": "C2/m", "property": "effective masses", "method": {"name": "r²SCAN+rVV10 without spin–orbit coupling or phonons, as the bare bands' conductivity masses, averaged over each edge's carriers at 300 K", "program": "The DFT code and BoltzTraP2 26.3.1"}, "notes": ["A carrier's mass is the harmonic mean over directions.", "The distance to the next band is the least at one k-point, among the states within 0.1 eV of the edge.", "A density-of-states mass is that of one band with both spins which would hold as many carriers.", "The moments are held in their order, which a real crystal may have lost at 300 K. Another order, even of nearly the same energy, can halve or double a heavy mass.", "Values are capped at 50 mₑ. A heavier mass is only rough, and the interpolation's noise can make it far too light.", "In reality an actinide's 5f bands are much changed by spin–orbit coupling and by correlation, which are left out, so the figures for any edge that is made of them are only a rough guide.", "Coordinates of k are in the reciprocal axes of the conventional cell.", "The remaining notes are on the crystal's structure and ground state.", "r²SCAN leaves the 4f electron of trivalent Ce at the Fermi level, which can make an insulator a metal. A partly filled 4f shell has several states in r²SCAN, and a calculation can end in one that is up to 0.1 eV per atom above the lowest.", "A partly filled 5f shell has several states in r²SCAN, and a calculation can end in one that is up to 0.1 eV per atom above the lowest, with another gap and another ranking of the magnetic orders.", "The ground state's moments on neptunium are the spins alone, without the orbital moments that spin–orbit coupling brings. The real moments on neptunium, and their order, may be quite different, or they may vanish.", "With spin–orbit coupling a gap in r²SCAN+rVV10 is usually too narrow, so it needn't be nearer the real one than the gap without.", "r²SCAN+rVV10 can choose the wrong magnetic order, or give one to a crystal that really has none."], "caution": "Some of these results are doubtful; see the notes after them.", "values": {"electron_mass_mₑ": 31, "electron_masses_by_direction_mₑ": {"at 4° from a": 19, "along b": 39, "at 4° from the normal to the ab plane": "over 50"}, "electron_density_of_states_mass_mₑ": 16, "effective_density_of_conduction_states_at_300_K_per_cm3": 1.6e+21, "conduction_bottom_at": "near k = (0.38, 0.59, −0.54)", "distance_to_the_next_conduction_band_of_its_spin_eV": 0.0, "distance_to_the_conduction_bottom_of_the_other_spin_eV": 0.33, "hole_mass_mₑ": 9.1, "hole_masses_by_direction_mₑ": {"at 3° from a": 4.6, "along b": 11, "at 3° from the normal to the ab plane": 41}, "hole_density_of_states_mass_mₑ": 4.4, "effective_density_of_valence_states_at_300_K_per_cm3": 2.3e+20, "valence_top_at": "Γ", "distance_to_the_next_valence_band_of_its_spin_eV": 0.0, "distance_to_the_valence_top_of_the_other_spin_eV": 0.91}, "structure": {"cell": {"a": 7.985, "b": 13.794, "c": 8.504, "beta": 108.04}, "sites": [["K", "2a", 0, 0, 0], ["K", "4g", 0, 0.3344, 0], ["Ce", "2d", 0, 0.5, 0.5], ["Np", "4h", 0, 0.1671, 0.5], ["Te", "4i", 0.2373, 0, 0.717], ["Te", "8j", 0.241, 0.3316, 0.7176]], "relaxed_in": "r²SCAN+rVV10", "starting_structure": "a calculated one from the Alexandria database"}, "ground_state": {"method": "r²SCAN+rVV10", "program": "dft", "energy_above_hull_meV_per_atom": 0, "magnetic_order": "ferromagnetic"}, "notes_on_the_results": {"notes": ["The conduction band comes within 0.02 eV of its bottom at Γ too.", "Electrons, whose edge lies at a point near k = (0.38, 0.59, −0.54): 18.9 mₑ at 4° from a, 38.8 along b and 55 at 4° from the normal to the ab plane, with a harmonic mean of 31.0. Their band comes within 0.02 eV of that edge at Γ, where the gap counts as direct. Their density-of-states mass, that of one band with both spins which would hold as many carriers as all their valleys do, is 15.9 mₑ. At the edge's own wavevector, the next band of its spin lies 0.05 eV higher. Among the states within 0.1 eV of the edge, that vertical distance falls to zero. The other spin's edge lies about 0.33 eV higher.", "HSE06 puts the conduction bottom at zone-boundary point k = (0, 1, 0), so the electrons' masses may differ from these.", "The conduction band may be cerium's 4f, which r²SCAN misplaces.", "The remaining notes are on the crystal's structure and ground state.", "Beside the open 4f shell of trivalent Ce, the gap in r²SCAN+rVV10 usually opens at the 4f levels, and one of this size was typically a third of HSE06's in our tests."], "on_the_method": {"known_error": "We have no test on magnets or on bands as narrow as its electrons' and holes', whose masses depend strongly on the functional, and whose real carriers often hop as small polarons."}}, "run_times": {"this_property": ["r²SCAN+rVV10 single point with band energies, 11 runs (12 atoms, 100 k-points, spin-polarised): from 3.9 min to 19 min (both of those: bands at 42 k-points) on 16 vCPUs, summing to 2.0 h.", "BoltzTraP2, band interpolation and Boltzmann transport (12 atoms, 12 bands, 818 irreducible k-points): 27 s on 4 vCPUs (Intel Xeon).", "Together these used 31 vCPU-hours."]}}